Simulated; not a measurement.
{"step": "ZrCpCl2* + AlH3Cl* → ZrHCpCl2* + AlH2Cl*", "abbreviations": {"Cp": "cyclopentadienyl, C5H5"}, "face": "D0₂₃-ZrAl₃(110)", "about": "Part of a network of reactions for the thermal atomic layer deposition of ZrAl3 on itself. The slab was cut from the crystal at rev-vdW-DF2's lattice (a = 4.007, c = 17.296 Å), and is 8.6 Å thick, with its lowest 57% of atoms held and Al outermost. In rev-vdW-DF2 it had the lowest surface energy of 26 endings of 5 low-index faces that aren't polar, each in its smallest cell, at chemical potentials midway between those of the film's equilibria with its two neighbouring solids. In rev-vdW-DF2's tests of this slab with Cl, CO and an adatom, a finer k-mesh than the energies' moved an energy of adsorption by up to 0.03 eV (1.9%), a wider cell (where the site was the same) by 0.01 eV (0.7%), and more held layers by 0.05 eV (3.6%), where the percentages are of those energies' mean size. The film is taken to be this form of the crystal, though it may grow in another, or be amorphous.", "method": "Plane-wave PAW DFT in our DFT code. rev-vdW-DF2 made the structures and vibrations, from starts that learned potentials proposed, and r²SCAN+rVV10, optB88-vdW and RPBE are single points on those structures. optB88-vdW is close kin to rev-vdW-DF2, so their agreement shows little, and RPBE has no dispersion, so it binds large fragments too weakly. A star marks what is adsorbed. Each fragment is alone in its cell on a clean face, where a film that grows is crowded and rough. Energies are electronic, with no zero-point energy unless they say so. The slab is Al110Zr30, with its lowest 80 atoms held, in a cell of 2.45 nm² by 27.5 Å, with a dipole correction. Its k-mesh is 2×2 shifted for structures and 2×2 shifted for energies, which are extrapolated from a Gaussian smearing of 0.2 eV. Each energy had a search for lower electronic states. rev-vdW-DF2's also tested for a magnet, and the other methods have spin only where it found one. Wavenumbers are with the slab held still, so by the reduced mass the stretch of a bond to one of its atoms is too low, by up to about half where that atom is much the lighter. Reactants and products are each at their lowest found, and apart, from runs that aren't among those timed here. Atoms count as bonded within 1.22 times the sum of their covalent radii plus 0.1 Å, and hollows of different stacking aren't told apart.", "search": "The learned potential PET-MAD began 18 scans and 40 guesses with the bonds half made, and refined the lowest, which it also tried at 24 other places. Another learned potential climbed from 32 copies of the lowest tops. DFT tried 3 of the lowest paths, and a lower one may exist. Moves between sites and conformers are taken to be faster than the step. One calculator jumped between all these structures, which is the likely cause of any warning on its trajectory's energy.", "known_errors": ["Against 15 barriers of small molecules on Ru, Rh, Ir and NiAl, derived from measurements (three are those of functionals that match molecular beams, one of them RPBE), the mean absolute error was 0.41 eV (46% of the mean size) in rev-vdW-DF2, 0.50 (55%) in r²SCAN+rVV10, 0.35 (39%) in optB88-vdW and 0.16 (18%) in RPBE. On average rev-vdW-DF2 put the 7 from the gas 0.56 eV (77%) too low, the 5 splittings on the surface 0.29 eV (31%) too low and the 3 recombinations 0.28 eV (22%) too high. In rev-vdW-DF2, 29 differences between them of over 0.2 eV (0.87 on average) were 58% off, and 86% had the right sign. So rev-vdW-DF2 missed our pass mark (0.2 eV and 25%, with differences under 50% off and 85% right in sign). RPBE met it. Trends between faces are barely tested. No measured case had a halogen, a precursor or a large ligand, or was on Mo or a silicide.", "In all 26 whole reactions that were checked against tabulated enthalpies (of metal halides, carbonyls and RuO₄), all four methods put the way from the gaseous precursor to the film too far uphill, by a mean 1.6 to 1.9 eV a molecule (47% to 57% of the mean size). Their spread doesn't show this error, and how it's shared among the steps is unknown.", "A random 162 steps were searched again on PET-MAD alone, about three times as hard and from another seed. In rev-vdW-DF2 its top was over 0.1 eV lower (about 14% of a typical barrier) in 24, and that much higher in 11. Only 10 of the lower ones were converged saddles that lead to the products, and those were at most 0.5 eV lower.", "As a test of the program alone, VASP made r²SCAN+rVV10 single points on the same structures for 1099 steps of smaller fragments without spin. Its barriers differed from our DFT code's by a mean 0.004 eV (0.6% of their mean size), and by at most 0.03."], "outcome": "The top is a saddle that was converged on DFT's forces, with a negative curvature along its mode. DFT relaxations from its two sides gave the structures before and after it. Those could stop at 0.05 eV/Å, so either may be a shelf and no true minimum.", "top_above_the_reactants_eV": {"rev-vdW-DF2": 0.98, "r²SCAN+rVV10": 1.07, "optB88-vdW": 1.0, "RPBE": 1.16, "range": "0.18 eV, 17% of their mean size (0.09 eV without RPBE)"}, "reaction_energy_eV": {"rev-vdW-DF2": -0.48, "r²SCAN+rVV10": -0.55, "optB88-vdW": -0.52, "RPBE": -0.53, "range": "0.07 eV, 13% of their mean size (0.07 eV without RPBE)", "signs": "agree"}, "rates": {"about": "By transition-state theory, at kT/h over the highest in free energy of the top and the two sides, with no tunnelling, diffusion or count of equivalent paths. Where two fragments meet, a constant is per site, and is to be multiplied by both coverages. The adsorbate's atoms vibrate harmonically on a rigid slab, with imaginary modes and those under 50 cm⁻¹ raised to that, which understates the entropy of what is loosely bound.", "°C": [200, 300, 400], "forward": {"rev-vdW-DF2_zero_point_change_to_the_top_eV": -0.04, "rev-vdW-DF2_prefactor_over_the_top_at_300_°C_per_s": "1.2e+13", "log10_rate_constant_per_s": {"rev-vdW-DF2": [3.0, 4.8, 6.1], "r²SCAN+rVV10": [2.0, 4.0, 5.4], "optB88-vdW": [2.7, 4.6, 5.9], "RPBE": [1.0, 3.2, 4.7], "range": [2.0, 1.6, 1.4], "range_without_RPBE": [1.0, 0.8, 0.7]}}, "backward": {"rev-vdW-DF2_zero_point_change_to_the_top_eV": -0.1, "rev-vdW-DF2_prefactor_over_the_top_at_300_°C_per_s": "6.8e+12", "log10_rate_constant_per_s": {"rev-vdW-DF2": [-1.8, 0.8, 2.7], "r²SCAN+rVV10": [-3.4, -0.5, 1.5], "optB88-vdW": [-2.4, 0.3, 2.2], "RPBE": [-4.2, -1.2, 1.0], "range": [2.4, 2.0, 1.7], "range_without_RPBE": [1.6, 1.3, 1.2]}}}, "in_rev-vdW-DF2": {"apart": {"ZrCpCl2*": "Zr to 5 Al; Cl to 1 Al (×2)", "AlH3Cl*": "Al to 4 Al and 1 Zr; Cl to 1 Al; H to 1 Al (×3)", "AlH2Cl*": "Al to 2 Al and 1 Zr; H to 1 Al (×2)", "ZrHCpCl2*": "Zr to 5 Al; Cl to 1 Al (×2); H to 1 Al"}, "along_the_path": {"before": {"eV_against_the_top_on_the_structures_mesh": -0.15, "parting_Al14–H16_Å": 1.77, "forming_Zr1–H16_Å": 3.94, "bonded": "Zr to 5 Al; Cl to 1 Al (×2); Cl to 1 Al and 1 Zr; Al to 4 Al and 1 Zr; H to 1 Al (×3)"}, "top": {"eV_against_the_top_on_the_structures_mesh": 0.0, "parting_Al14–H16_Å": 2.28, "forming_Zr1–H16_Å": 3.08, "bonded": "Zr to 5 Al and 1 Zr; Cl to 1 Al (×2); Cl to 1 Zr; Al to 4 Al and 1 Zr; H to 1 Al (×3)"}, "after": {"eV_against_the_top_on_the_structures_mesh": -0.6, "parting_Al14–H16_Å": 3.31, "forming_Zr1–H16_Å": 1.99, "bonded": "Zr to 5 Al and 1 Zr; Cl to 1 Al; Cl to 1 Al and 1 Zr; Al to 4 Al and 1 Zr; H to 1 Al (×3)"}}, "at_the_top": {"bonds_to_the_slab_Å": {"Zr1–Al(s)": [2.96, 3.02, 3.16, 3.24, 3.37], "Zr1–Zr(s)": [3.78], "Cl12–Al(s)": [2.32], "Cl13–Zr(s)": [2.82], "Al14–Al(s)": [2.71, 2.75, 2.86, 2.95], "Al14–Zr(s)": [2.81], "Cl15–Al(s)": [2.59], "H16–Al(s)": [1.67], "H17–Al(s)": [1.76], "H18–Al(s)": [1.92]}, "own_bonds_Å": {"Zr1–C2": 2.55, "Zr1–C4": 2.52, "C2–C4": 1.42, "Zr1–C6": 2.5, "C4–C6": 1.43, "Zr1–C8": 2.52, "C6–C8": 1.42, "Zr1–C10": 2.52, "C2–C10": 1.43, "C8–C10": 1.42, "Zr1–Cl12": 2.63, "Zr1–Cl13": 2.6, "Al14–Cl15": 2.27, "Al14–H17": 1.81, "Al14–H18": 1.72}, "bader_charge_e": -2.21, "bader_charges_e": {"Zr1": 1.56, "C2": -0.17, "C4": -0.14, "C6": -0.14, "C8": -0.12, "C10": -0.18, "Cl12": -0.8, "Cl13": -0.74, "Al14": 1.41, "Cl15": -0.85}, "work_function_eV": {"clean": 4.21, "with_it": 4.06}, "d_band_centre_of_the_bonded_atoms_when_clean_eV": 1.24, "largest_move_of_a_slab_atom_Å": 0.31, "wavenumbers_cm-1": "304i 33 48 54 72 83 84 89 111 126 132 159 174 196 210 228 239 283 286 300 303 375 583 588 592 636 712 751 792 793 805 824 827 887 896 989 1004 1043 1052 1068 1114 1230 1242 1338 1350 1358 1413 1424 1505 3106 3120 3136 3148 3159", "structure_Å": "Zr1 0.00 0.00 1.59; C2 1.86 1.33 2.70; H3 2.78 1.66 2.22; C4 1.68 0.15 3.46; H5 2.40 -0.66 3.55; C6 0.39 0.19 4.05; H7 -0.05 -0.58 4.68; C8 -0.23 1.41 3.66; H9 -1.22 1.74 3.95; C10 0.66 2.11 2.81; H11 0.52 3.11 2.40; Cl12 0.38 -2.50 2.31; Cl13 -2.40 0.99 1.53; Al14 -4.59 -2.54 1.21; Cl15 -3.94 -4.44 2.26; H16 -2.47 -1.84 1.64; H17 -6.31 -3.06 1.47; H18 -4.87 -0.95 1.82; Zr(s) -2.23 1.02 -1.29; Al(s) 0.20 -0.45 -1.33; Al(s) 0.37 -2.97 0.04; Al(s) -2.15 -1.68 0.00; Al(s) 2.53 0.77 -0.28; Al(s) 0.21 2.31 -0.35; Zr(s) -4.35 -2.43 -1.58; Al(s) -4.76 -0.08 0.11; Al(s) -4.24 -5.10 -0.22; Al(s) -6.75 -3.56 -0.16"}}, "notes": ["Whatever has over nine atoms other than H is in a wider cell than the rest. Each energy is taken against its own cell's clean slab."], "run_times": ["a search for a fragment's poses with the learned potential PET-MAD (153 atoms): 1,235 s on 16 vCPUs (AMD EPYC).", "a search for a step's saddles with the learned potential PET-MAD (158 atoms): 4,347 s on 16 vCPUs (Intel Xeon).", "rev-vdW-DF2 search for a saddle and its ends in our DFT code, with the learned potential PET-MAD choosing the steps, 2 runs (158 atoms): 643 to 3,548 s each on 16 vCPUs (AMD EPYC, Intel Xeon).", "rev-vdW-DF2 relaxation of a slab in our DFT code (140 atoms): 65 s on 16 vCPUs (AMD EPYC).", "rev-vdW-DF2 single point on a slab in our DFT code, with a search for lower electronic states, 3 runs (140 to 158 atoms): 54 to 376 s each on 16 vCPUs (AMD EPYC).", "r²SCAN+rVV10 single point on a slab in our DFT code, with a search for lower electronic states, 2 runs (140 to 158 atoms): 251 to 318 s each on 16 vCPUs (AMD EPYC, Intel Xeon).", "optB88-vdW single point on a slab in our DFT code, with a search for lower electronic states, 2 runs (140 to 158 atoms): 71 to 87 s each on 16 vCPUs (AMD EPYC, Intel Xeon).", "RPBE single point on a slab in our DFT code, with a search for lower electronic states, 2 runs (140 to 158 atoms): 33 to 81 s each on 16 vCPUs (AMD EPYC, Intel Xeon).", "searches for saddles and their ends with a learned potential, and not DFT (158 atoms): 26 s on one shared H100.", "rev-vdW-DF2 force constants of an adsorbate by finite differences in our DFT code, 3 runs (158 atoms): 952 to 4,239 s each on 16 vCPUs (AMD EPYC, Intel Xeon)."]}